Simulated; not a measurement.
{"formula": "YAlO3", "space_group": "P6_3/mmc", "property": "relaxed structure and ground state", "method": {"name": "PBE", "program": "VASP 6.6.1", "in_general": "The crystal is relaxed with density functional theory in VASP, a plane-wave PAW code, using PBE, a GGA functional, with spin. DFT starts from a learned potential's guess (PET-MAD or PET-OMat) where that lies near the starting structure, and from the starting structure too where the guess goes far. A few collinear magnetic orders are tried wherever a moment survives, and the relaxation keeps the starting symmetry unless such an order lowers it. All this is at 0 K, for perfectly ordered crystals, without zero-point energy, spin–orbit coupling, a Hubbard U or long-range dispersion forces. VASP gives the energies, forces and stresses, and our own optimiser moves the atoms and the cell, with the stress corrected for the finite cutoff.", "caveats": ["This hexagonal YAlO₃ follows an early report. A later study finds that compound to hold carbonate."]}, "values": {"volume_Å3_per_atom": 12.01, "density_g_per_cm3": 4.53, "formation_energy_eV_per_atom": -3.226, "band_gap_eV": 3.57, "least_direct_gap_eV": 3.9, "magnetic_order": "none"}, "structure": {"cell": {"a": 3.478, "c": 11.458}, "sites": [["Y", "2a", 0, 0, 0], ["Al", "2c", "1/3", "2/3", 0.25], ["O", "2b", 0, 0, 0.25], ["O", "4f", "1/3", "2/3", 0.0912]], "relaxed_in": "PBE", "starting_structure": "a calculated one from the Materials Project", "before_relaxation": {"space_group": "P6_3/mmc", "cell": {"a": 3.489, "c": 11.484}, "sites": [["Y", "2a", 0, 0, 0], ["Al", "2c", "1/3", "2/3", 0.25], ["O", "2b", 0, 0, 0.25], ["O", "4f", "1/3", "2/3", 0.0917]]}}, "notes_on_the_results": {"notes": ["Relaxed YAlO₃: space group P6_3/mmc, 10 atoms in the primitive cell, 12.01 Å³ per atom, 4.53 g/cm³", "Neighbours: Y has 8 O (6 at 2.26 and 2 at 2.86 Å). Al has 5 O (2 at 1.82 and 3 at 2.01 Å) [AlO₅ trigonal bipyramid]. O1 has 3 Al at 2.01 Å and 2 Y at 2.86 Å. O2 has 1 Al at 1.82 Å and 3 Y at 2.26 Å. The shortest Y–Y distance is 3.48 Å, Al–Al 3.48 Å and Y–Al 3.50 Å.", "Formation energy: −3.226 eV per atom, from hcp Y (space group P6_3/mmc), fcc Al (space group Fm-3m) and O₂ molecules.", "Magnetism: no moments survive from a start with parallel spins.", "Band gap (PBE): 3.57 eV, indirect, from K to Γ. The least direct gap is 3.90 eV, at Γ."]}, "run_times": {"this_calculation": ["The learned potential PET-MAD, first guess at the structure, which DFT may not use (10 atoms): 9 s on 4 vCPUs (Intel Xeon).", "VASP, PBE single point, 2 runs (10 atoms): 26 s (243 k-points) and 41 s (54 k-points, spin-polarised, light settings) on 16 vCPUs (Intel Xeon).", "The learned potential PET-OMat, finite-difference Hessian to precondition DFT's relaxation (10 atoms): 8 s on 4 vCPUs (Intel Xeon).", "VASP, PBE relaxation (10 atoms, 54 k-points, 2 steps): 77 s on 16 vCPUs (AMD EPYC).", "VASP, PBE single point with band energies (10 atoms, 98 k-points, bands at 64 k-points): 50 s on 16 vCPUs (Intel Xeon).", "Together these used 53 vCPU-minutes."]}}